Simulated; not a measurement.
{"formula": "HgTe", "space_group": "P3_221", "property": "point defect", "of": {"defect": "O on Te's site"}, "method": {"name": "r²SCAN+rVV10 supercell at one k-point, searched from several starting structures in PBEsol, corrected for its size, and set against HSE06's band edges", "program": "VASP 6.6.1, with our DFT code for the band edges and the permittivity, and pydefect 0.10.1 for the correction", "known_error": "This sort of defect wasn't checked systematically, but donors' levels deeper than 0.1 eV were 0.4 eV from measured ones on average, and anion vacancies' 0.6 eV; formation energies were 0.5 eV off for Schottky and Frenkel pairs, nearly all in halides, and a like calculation of neutral oxygen vacancies was 0.8 eV off."}, "notes": ["Charges from +2 to −2 were calculated, in a supercell of 54 atoms whose images lie 13.0 Å apart. There, at one mean-value k-point, away from Γ, VASP relaxed 14 defect structures with PBEsol, and then, with r²SCAN+rVV10, the best at each charge that the defect held. A relaxation stops, often at its first step in the second functional, once it is predicted to gain under 4 meV more in the first or 8 meV in the second, and that gain is counted. One that runs out of steps may have up to 50 meV left. The size correction (after Kumagai and Oba) uses a static permittivity of 28 to 42 by axis.", "An electron that might trap itself beside it wasn't sought. Only the nearest neighbours are listed, so longer bonds may be left out.", "The remaining notes are on the crystal's structure and ground state.", "Without spin–orbit coupling, a narrow gap in r²SCAN+rVV10 of a compound of Sb, Te, Hg or Tl can be too wide as well as too narrow."], "caution": "Some of these results are doubtful; see the notes after them.", "values": {"stable_charges": null, "transition_levels": null, "formation_energy_with_fermi_level_at_valence_band_top_eV": null, "formation_energy_with_fermi_level_in_mid_gap_eV": null}, "structure": {"cell": {"a": 4.558, "c": 10.284}, "sites": [["Hg", "3a", 0.3374, 0, "2/3"], ["Te", "3b", 0.4695, 0, "1/6"]], "relaxed_in": "r²SCAN+rVV10", "starting_structure": "a calculated one from the Materials Project"}, "ground_state": {"method": "r²SCAN+rVV10", "program": "our DFT code", "energy_above_hull_meV_per_atom": 9, "magnetic_order": "none"}, "notes_on_the_results": {"notes": ["The band edges are HSE06's, by our DFT code, 1.0 eV apart. Aligned by the mean electrostatic potential, HSE06's valence-band top lies 0.18 eV below r²SCAN+rVV10's, and its conduction-band bottom 0.11 eV above r²SCAN+rVV10's, whose gap is 0.66 eV with the supercell's settings. These values leave out spin–orbit coupling, which narrows the ground state's gap by 0.04 eV. Unless it is said below, a deep level stays put while those edges move, so its depth changes by that edge's shift.", "The defect's levels aren't settled, since at a charge of +2 the whole cell rearranged. Started from the same rearrangement, the perfect supercell gains nothing that matters in PBEsol, so the rearrangement is the defect's own, and reaches too far for this cell.", "The study goes on without counting those runs of the defect, so none of the numbers below is settled. That leaves no calculated state at a charge of +2, though one there may be stable. It may lie far lower, so any formation energy below may be far too high, and any charge beyond those that were calculated is a guess. As the Fermi level rises through the gap, the defect's charge goes from 0 to −2. (0/−2) lies 0.72 eV above the valence-band top and 0.23 eV below the conduction-band bottom. It takes more than one electron at once (negative U), and there the charge −1 lies 0.23 eV higher.", "At a charge of 0, it has 3 Hg at 2.09 to 2.87 Å, where Te had 4 Hg at 2.73 to 3.19 Å (of which 1 Hg is now 3.75 Å away), and lies 0.7 Å off the site. At a charge of −2, it has 4 Hg at 2.22 to 2.41 Å, where Te had 4 Hg at 2.73 to 3.19 Å, and lies 0.5 Å off the site, and 2 Hg atoms have moved 0.9 to 1.1 Å towards the defect's site.", "Formation energy, not settled: 1.46 eV with the Fermi level in mid-gap (1.46 eV at the valence-band top and 1.00 eV at the conduction-band bottom), under the conditions of growth that favour the defect most, with chemical potentials, counted from the elements at 0 K, of −1.53 eV for O and −0.31 eV for Te, in equilibrium with elemental Hg and solid TeO₂ from the Materials Project.", "At a charge of −2 the defect can capture a hole from the valence-band top, which frees 0.50 eV. Its luminescence isn't settled, since its levels aren't, so these numbers are only for information. The atoms then move, by 18.9 amu^½ Å in mass-weighted distance, and give 0.10 eV to phonons, so the emission peaks at 0.39 eV. Of that relaxation, 0.05 eV is the correction for the cell's size, mostly for the ions' polarisation beyond it. The motion and its forces are only those within the cell. They relax too little within the cell for the phonons' energy to be told from noise, but by a classical estimate the band is 0.17 eV wide at half its height at 300 K. As it came, that energy is 12 meV, for a Huang–Rhys factor of 8.2, which is only for information. The two states' parabolas cross 0.39 eV up, which is the classical barrier to capture without light. Any error in HSE06's gap passes into these energies. This capture is at the level (−1/−2), 0.50 eV above the valence-band top and 0.46 eV below the conduction-band bottom. That isn't among the levels above, since the state at a charge of −1 misses being stable by 0.23 eV where it comes nearest. In that state, with one unpaired electron and 68% of the atoms' spin on three Hg, one O and four Te, it has 3 Hg at 2.16 to 2.38 Å, where Te had 4 Hg at 2.73 to 3.19 Å (of which 1 Hg is now 3.56 Å away), and lies 0.6 Å off the site.", "At a charge of +2 at least one starting structure didn't settle, or rearranged the whole cell, and is left out. That near the conduction-band bottom, and at so high a charge, (0/−2) may not lie in the gap at all, given the error of the correction for the cell's size.", "These further numbers aren't settled. A state at a charge of +2 isn't counted, since the whole cell rearranged. If it is counted, then by r²SCAN+rVV10's own states, at +2, 0, −1 and −2, (+2/0) lies 0.15 eV above the valence-band top.", "The remaining notes are on the crystal's structure and ground state.", "The crystal lies 9 meV per atom above another structure of this formula, a measured one (COD 1537778) in space group F-43m."]}, "run_times": {"this_property": ["Our DFT code, r²SCAN single point, 2 runs (6 atoms): 9 s (75 k-points) and 18 s (243 k-points) on 4 vCPUs (Intel Xeon Platinum 8488C).", "Our DFT code, r²SCAN single point with band energies, 3 runs (6 atoms, 144 k-points): from 12 s (bands at 18 k-points) to 29 s (bands at 113 k-points) on 4 vCPUs, summing to 59 s.", "Our DFT code, HSE06 single point with band energies (6 atoms, 108 k-points, bands at 4 k-points): 56 s on 16 vCPUs (AMD EPYC).", "Our DFT code, r²SCAN DFPT Γ-point phonons, permittivity and Born charges with their ground state (6 atoms, 144 k-points, 576-point k-mesh for the density and further k-points of its own for the field's response): 76 s on 16 vCPUs (AMD EPYC).", "pydefect, finite-size charge corrections, 18 runs: 2 to 3 s each on 4 vCPUs, summing to 39 s.", "Its runs, timed or not, include those on the perfect crystal, and any on an element, but not those behind its hull of competing phases."]}}